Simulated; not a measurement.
{"formula": "MgF2", "space_group": "P4_2/mnm", "property": "vacancy", "of": {"defect": "Mg vacancy", "charge": 0}, "method": {"name": "r²SCAN supercell, relaxed in a fixed cell", "program": "dft", "known_error": "In 25 pure metals the vacancy's energy was 0.3 eV from the measured one on average and up to 1.1 eV off, and five vacancies other than O's in compounds with a gap were 0.2 to 1.1 eV too low; no alloy or metallic compound was checked, and of magnetic compounds only two oxides, whose O vacancies were 0.3 and 0.9 eV too high."}, "notes": ["It is in a supercell of 96 atoms that repeats every 11.1 Å.", "In the compound the chemical potential of Mg is at most its element's, and wherever it is lower, the vacancy costs less by as much.", "Only the neutral defect was calculated, though in a crystal with a gap a charged one may cost less.", "The remaining notes are on the crystal's structure and ground state.", "The gap of a halide in r²SCAN is typically 25 to 35% too narrow, by our tests."], "caution": "Some of these results are doubtful; see the notes after them.", "structure": {"cell": {"a": 4.622, "c": 3.046}, "sites": [["Mg", "2a", 0, 0, 0], ["F", "4f", 0.3029, 0.3029, 0]], "relaxed_in": "r²SCAN", "starting_structure": "a measured one from the Crystallography Open Database"}, "values": {"formation_energy_with_its_atom_put_in_its_element_eV": 14.41, "the_same_with_no_atom_moved_eV": 14.62, "element_as": "hcp Mg (space group P6_3/mmc)", "change_of_net_moment_muB": 2.0}, "ground_state": {"method": "r²SCAN", "program": "dft", "energy_above_hull_meV_per_atom": 0, "magnetic_order": "none"}, "notes_on_the_results": {"notes": ["Relaxing moves the nearest atoms: 6 F by between 0.01 Å inwards and 0.17 Å outwards.", "The crystal's gap in r²SCAN is 8.07 eV, and the vacancy leaves 2.0 empty states about 0.2 eV above the valence band.", "Many real oxides, nitrides and halides trap a hole on one or two anions beside a cation's vacancy, and a functional without exact exchange tends to spread it. So such a vacancy's empty levels may lie much deeper in the gap, and nothing here shows that it is a shallow acceptor.", "A learned potential (PET-OMat) gave DFT its first guess, and found no other low minimum by pushing the atoms around this vacancy. Four further starting structures for DFT had a new bond between two of the vacancy's anions. One of those gave the lowest form, though those anions moved apart again. Also relaxed: the same site from its first guess, 0.03 eV higher (its largest move is F's 0.18 Å)."]}, "run_times": {"this_property": ["The learned potential PET-OMat, relaxations of a supercell with a vacancy (95 atoms, 1 defect position): 78 s on 16 vCPUs (Intel Xeon).", "r²SCAN relaxation in a fixed cell, 11 runs (2×2×2 k-mesh): from 27 s (95 atoms, 4 steps) to 2.1 min (95 atoms, spin-polarised, 6 steps) on 16 vCPUs (AMD EPYC), summing to 11 min.", "r²SCAN single point, 24 runs (95 atoms, spin-polarised): from 35 s (2×2×2 k-mesh) to 3.8 min (3×3×3 k-mesh) on 16 vCPUs (AMD EPYC), summing to 30 min.", "r²SCAN single point, 2 runs (6 atoms): 5 s (128 k-points) and 6 s (432 k-points) on 4 vCPUs.", "Together these used 11 vCPU-hours.", "Its runs, timed or not, include those on the perfect crystal, but not any shared ones behind its element's energy."]}}